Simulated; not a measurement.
{"formula": "Nb5PdPt4", "space_group": "P4/mmm", "property": "Bader charges", "method": {"name": "r²SCAN, with Bader's analysis of the density", "program": "our DFT code", "known_error": "In our tests on over 100 crystals, our DFT code's and VASP's mean charges of an element differed by 0.01 e in the median, and by about 0.3 e at most, in perchlorates, where our DFT code's match a calculation with all the electrons."}, "notes": ["Sites are numbered by element in the order of the structure's list, and are given only where an element's atoms differ by 0.05 e or more.", "A Bader charge is not an oxidation state: in a salt it's usually smaller, and in an alloy it also counts how the atoms share the space.", "Our own script averages the atoms' charges, and gives any maximum of the density on a bond between two like atoms of a non-metal or metalloid to those atoms.", "Electrons between the atoms, as in an electride, count as an atom's unless the density has a maximum there.", "The values leave out spin–orbit coupling."], "values": {"mean_charges_e": {"Nb": 1.09, "Pd": -0.93, "Pt": -1.13}, "charges_of_unlike_sites_e": {"Nb1": 1.13, "Nb2": 1.13, "Nb3": 1.02}, "mean_basin_volumes_Å3": {"Nb": 13.5, "Pd": 17.9, "Pt": 19.0}}, "structure": {"cell": {"a": 2.803, "c": 20.55}, "sites": [["Nb", "1a", 0, 0, 0], ["Nb", "2g", 0, 0, 0.2001], ["Nb", "2g", 0, 0, 0.3999], ["Pd", "1d", 0.5, 0.5, 0.5], ["Pt", "2h", 0.5, 0.5, 0.1], ["Pt", "2h", 0.5, 0.5, 0.2999]], "relaxed_in": "r²SCAN", "starting_structure": "a calculated one from the Alexandria database"}, "ground_state": {"method": "r²SCAN", "program": "our DFT code", "energy_above_hull_meV_per_atom": 16, "magnetic_order": "none"}, "run_times": {"this_property": ["Our DFT code, r²SCAN single point with Bader charges (10 atoms, 676 k-points): 29 s on 4 vCPUs (AMD EPYC)."]}}